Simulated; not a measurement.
{"formula": "BiCuSnSe3", "space_group": "P2_1/m", "property": "band gap under pressure", "method": {"name": "r²SCAN+rVV10, from cells of slightly less and more volume with the shape and atoms relaxed, at 0 K", "program": "dft", "known_error": "In our tests of r²SCAN on nine mostly stiff crystals without moments, the gap's dE/d ln V was on average 1.0 eV from the measured one and its dE/dP 7 meV per GPa, though a soft crystal's error per GPa can be many times that."}, "notes": ["The remaining notes are on the crystal's structure and ground state.", "The ground state's two gaps alone don't show whether spin–orbit coupling has inverted the bands.", "r²SCAN+rVV10 puts Cu's and Ag's filled d levels too high, so such a compound's gap is typically 0.6 to 1.1 eV too narrow, and can close.", "With spin–orbit coupling a gap in r²SCAN+rVV10 is usually too narrow, unless the bands are inverted, so it needn't be nearer the real one than the gap without."], "caution": "Some of these results are doubtful; see the notes after them.", "values": {"gap_slope_with_pressure_meV_per_GPa": null, "gap_slope_with_log_volume_eV": null, "least_direct_gap_slope_with_log_volume_eV": null, "hydrostatic_bulk_modulus_GPa": 35.6}, "structure": {"cell": {"a": 8.346, "b": 4.06, "c": 9.086, "beta": 100.94}, "sites": [["Bi", "2e", 0.1676, 0.25, 0.1506], ["Cu", "2e", 0.57, 0.25, 0.5718], ["Sn", "2e", 0.6737, 0.25, 0.2706], ["Se", "2e", 0.0812, 0.25, 0.8291], ["Se", "2e", 0.2675, 0.25, 0.4839], ["Se", "2e", 0.5828, 0.25, 0.851]], "relaxed_in": "r²SCAN+rVV10", "starting_structure": "a calculated one from the Alexandria database"}, "ground_state": {"method": "r²SCAN+rVV10", "program": "dft", "energy_above_hull_meV_per_atom": 68, "band_gap_eV": 0.74, "band_gap_with_spin_orbit_eV": 0.37, "magnetic_order": "none"}, "notes_on_the_results": {"notes": ["With 2% less and more volume (steps of 0.02 in ln V), and the shape and atoms relaxed, the pressure changes by +0.83 and −0.59 GPa, which is a bulk modulus of 35.6 GPa. Each 1% of volume changes a by 0.39%, b by 0.15% and c by 0.50%, and the angles too.", "The r²SCAN+rVV10 gap changes by −5 meV when squeezed and by +16 meV when stretched. Those make no single slope. The squeezed side alone gives a dE/d ln V of 0.26 eV and the stretched side 0.80, and neither counts as a result.", "The least direct gap changes by +7 meV when squeezed and by −22 meV when stretched. Those make no single slope. The squeezed side alone gives a dE/d ln V of −0.33 eV and the stretched side −1.10, and neither counts as a result.", "Its elastic constants didn't settle whether the structure is mechanically stable, and these results are for it with its symmetry kept.", "Spin–orbit coupling may invert the bands, and these values, which leave it out, could then be far off."]}, "run_times": {"this_property": ["r²SCAN+rVV10 relaxation in a fixed cell, 9 runs (12 atoms, 140 k-points): from 18 s (5 steps) to 1.7 min (8 steps) on 16 vCPUs, summing to 8.6 min.", "r²SCAN+rVV10 single point with band energies, 3 runs (12 atoms, bands at 50 k-points): from 10 s (72 k-points) to 19 s (80 k-points) on 16 vCPUs (Intel Xeon), summing to 47 s.", "Together these used 2.5 vCPU-hours."]}}